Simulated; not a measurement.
{"formula": "Zn3MnF8", "space_group": "Cm", "property": "band gap", "method": {"name": "HSE06, without phonons or spin–orbit coupling", "program": "dft", "known_error": "We have no test on such salts of divalent manganese, and in our tests on ten ionic halides without moments, to which it gave 4 to 6 eV, HSE06 was 1.1 to 2.6 eV narrower than the measured band gap."}, "notes": ["Whether the gap is direct is judged in the zone of the magnetic cell, which is twice as large as the crystal's primitive cell and folds its bands.", "Excitations within a partly filled d shell can absorb light far below this gap.", "The remaining notes are on the crystal's structure and ground state.", "r²SCAN+U can choose the wrong magnetic order, or give one to a crystal that really has none."], "structure": {"cell": {"a": 12.852, "b": 3.978, "c": 6.709, "beta": 104.51}, "sites": [["Zn", "2a", 0, 0, 0], ["Zn", "2a", 0.1059, 0, 0.5871], ["Zn", "2a", 0.2987, 0, 0.985], ["Mn", "2a", 0.4053, 0, 0.569], ["F", "2a", 0.0502, 0, 0.2924], ["F", "2a", 0.1366, 0, 0.9122], ["F", "2a", 0.264, 0, 0.6688], ["F", "2a", 0.3263, 0, 0.2761], ["F", "2a", 0.464, 0, 0.9376], ["F", "2a", 0.5753, 0, 0.5931], ["F", "2a", 0.8373, 0, 0.9783], ["F", "2a", 0.9462, 0, 0.6495]], "relaxed_in": "r²SCAN+U (U = 1.7 eV on Mn)", "starting_structure": "a calculated one from the Alexandria database"}, "values": {"band_gap_eV": 4.44, "gap_type": "indirect", "least_direct_gap_eV": 4.53, "sizes_of_the_largest_moments_within_atomic_spheres_μB": {"Mn": 4.12}}, "ground_state": {"method": "r²SCAN+U", "program": "dft", "energy_above_hull_meV_per_atom": 69, "band_gap_eV": 3.23, "magnetic_order": "antiferromagnetic"}, "run_times": {"this_property": ["HSE06 single point with band energies (24 atoms, 18 k-points, bands at 6 k-points, spin-polarised): 93 s on 16 vCPUs (AMD EPYC)."]}}